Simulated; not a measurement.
{"formula": "CrTi2Se6", "space_group": "C2/m", "property": "magnetic moments under pressure", "method": {"name": "r²SCAN+rVV10, from cells of slightly less and more volume with the shape and atoms relaxed, at 0 K", "program": "dft", "known_error": "In our tests of r²SCAN on three strongly magnetic metals, the net moment's fall with pressure was within 12% of the measured one in two of them, but three times too small in YFe₂, and in 29 crystals whose d ln m/d ln V was 1 or more, another meta-GGA found no magnetic order in half, and typically differed by a factor of two in the rest."}, "notes": ["Its molecules, chains or layers are only weakly bound to one another, so the modulus, and any slope per GPa, is rough.", "The remaining notes are on the crystal's structure and ground state.", "Without a U, r²SCAN+rVV10 can turn an insulating sulfide or selenide with moments into a metal, as r²SCAN did GaV₄S₈ in our tests, though most such metals had no gap in HSE06 either.", "r²SCAN+rVV10 can give a metal moments that are too large, or that the real one lacks, and can choose the wrong order."], "caution": "The crystal's structure or ground state is in some doubt; see the notes after the results.", "values": {"log_moment_slope_with_log_volume": 0.13, "hydrostatic_bulk_modulus_GPa": 30.7}, "structure": {"cell": {"a": 16.072, "b": 3.523, "c": 7.413, "beta": 109.03}, "sites": [["Cr", "2a", 0, 0, 0], ["Ti", "4i", 0.3378, 0, 0.6732], ["Se", "4i", 0.1646, 0, 0.0827], ["Se", "4i", 0.168, 0, 0.5794], ["Se", "4i", 0.5009, 0, 0.7582]], "relaxed_in": "r²SCAN+rVV10", "starting_structure": "a calculated one from the Alexandria database"}, "ground_state": {"method": "r²SCAN+rVV10", "program": "dft", "energy_above_hull_meV_per_atom": 19, "magnetic_order": "ferromagnetic", "kind_of_order_is_decided_in_this_method": false}, "notes_on_the_results": {"notes": ["With 2% less and more volume (steps of 0.02 in ln V), and the shape and atoms relaxed, in the same magnetic order, the pressure changes by +0.69 and −0.53 GPa, which is a bulk modulus of 30.7 GPa. Each 1% of volume changes a by 0.52%, b by 0.11% and c by 0.59%, and the angles too.", "The integral of the spin density's size, which is 0.42 μB per atom, changes by −0.17% when squeezed and by +0.35% when stretched, so d ln m/d ln V is 0.13. The net moment changes by −0.010 and −0.001 μB per formula unit.", "The remaining notes are on the crystal's structure and ground state.", "The magnetic order is undecided, since the lowest states are too close to rank with confidence."]}, "run_times": {"this_property": ["r²SCAN+rVV10 relaxation in a fixed cell, 9 runs (9 atoms, 450 k-points, spin-polarised): from 40 s (3 steps) to 67 s (4 steps) on 16 vCPUs (AMD EPYC), summing to 7.7 min."]}}